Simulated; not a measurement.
{"formula": "NdN", "space_group": "Fm-3m", "property": "the gap and the moments in a hybrid functional", "method": {"name": "a hybrid functional, starting from the crystal as relaxed in r²SCAN", "program": "dft", "settings": {"hybrid": "PBE0"}, "run_in": "PBE0", "as_run": ["The DFT code calculated the crystal as relaxed in r²SCAN, with no atom moved, in PBE0, which has 25% exact exchange at every range, with the rest of exchange and correlation from PBE."], "in_general": "Bands and any moments are made self-consistent in the hybrid from the ground state's magnetic order, with atoms held and without spin–orbit coupling. The less a crystal screens, the more exact exchange it needs. In our tests against 125 nonmagnetic solids' measured gaps, HSE06 was mostly nearer where PBE0 gave under 5 eV, which averaged 0.5 too wide. PBE0 was nearer above. Beyond 6.5 eV both fell short. The DFT code gives the levels and the moments, and our own scripts find the band edges among them.", "caveats": ["The 4f electrons of Nd are held in the core, so these bands lack their levels, some of which may really lie inside a gap.", "Our PAW files hold the 4f electrons of Nd in the core, as those of a trivalent ion, so its 4f moments and levels are left out unless a method treats that shell by name."]}, "notes": ["The DFT code calculated the crystal as relaxed in r²SCAN, with no atom moved, in PBE0, which has 25% exact exchange at every range, with the rest of exchange and correlation from PBE.", "The 4f electrons of Nd are held in the core, so these bands lack their levels, some of which may really lie inside a gap."], "structure": {"cell": {"a": 5.156}, "sites": [["Nd", "4a", 0, 0, 0], ["N", "4b", 0.5, 0.5, 0.5]], "relaxed_in": "r²SCAN", "starting_structure": "a measured one from the Crystallography Open Database"}, "values": {"band_gap_by_PBE0_in_eV": 1.19}, "notes_on_the_results": {"notes": ["Band gap (PBE0): 1.19 eV, indirect, from Γ to X. The least direct gap is 1.32 eV, at X. r²SCAN's own gap is 0.12 eV, and its least direct gap is 0.22 eV."]}, "run_times": {"this_calculation": ["PBE0 single point (2 atoms, 432 k-points): 9 s on 16 vCPUs (Intel Xeon).", "PBE0 single point with band energies, 2 runs (2 atoms, 432 k-points): 14 s (bands at 4 k-points) and 35 s (bands at 1 k-point) on 16 vCPUs.", "Together these used 15 vCPU-minutes."]}}